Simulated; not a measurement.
{"formula": "TaMn4Ga", "space_group": "F-43m", "property": "magnetic moments under pressure", "method": {"name": "r²SCAN, from cells of slightly less and more volume with the shape and atoms relaxed, at 0 K", "program": "dft", "known_error": "In our tests of r²SCAN on three strongly magnetic metals, the net moment's fall with pressure was within 12% of the measured one in two of them, but three times too small in YFe₂, and in 29 crystals whose d ln m/d ln V was 1 or more, another meta-GGA found no magnetic order in half, and typically differed by a factor of two in the rest."}, "notes": ["r²SCAN can give V, Cr or Mn moments that are too large, or that the real metal lacks, and may then make it far too soft. In one test, on ten metals in which a third or more of the atoms were of those elements and had at least 1 μB, three bulk moduli were 24 to 43% below the measured ones, and the rest within 18%.", "The values leave out spin–orbit coupling.", "The remaining notes are on the crystal's structure and ground state.", "r²SCAN can give a metal moments that are too large, or that the real one lacks, and can choose the wrong order."], "caution": "The crystal's structure or ground state is in some doubt; see the notes after the results.", "values": {"log_moment_slope_with_log_volume": 2.27, "hydrostatic_bulk_modulus_GPa": 130}, "structure": {"cell": {"a": 6.833}, "sites": [["Ta", "4a", 0, 0, 0], ["Mn", "16e", 0.6238, 0.6238, 0.6238], ["Ga", "4c", 0.25, 0.25, 0.25]], "relaxed_in": "r²SCAN", "starting_structure": "a calculated one from the Alexandria database"}, "ground_state": {"method": "r²SCAN", "program": "dft", "energy_above_hull_meV_per_atom": 158, "magnetic_order": "antiferromagnetic"}, "notes_on_the_results": {"notes": ["With 2% less and more volume (steps of 0.02 in ln V), and the shape and atoms relaxed, in the same magnetic order, the pressure changes by +2.78 and −2.42 GPa, which is a bulk modulus of 130 GPa.", "The integral of the spin density's size, which is 1.71 μB per atom, changes by −4.50% when squeezed and by +4.58% when stretched, so d ln m/d ln V is 2.27.", "The remaining notes are on the crystal's structure and ground state.", "In its magnetic order, a distortion strains the crystal by up to 0.6% and shifts atoms by up to 0.03 Å, which is averaged out in the structure that is given."]}, "run_times": {"this_property": ["r²SCAN relaxation in a fixed cell, 5 runs (12 atoms, 500 k-points, spin-polarised): from 18 s (1 step) to 80 s (3 steps) on 16 vCPUs, summing to 4.1 min."]}}